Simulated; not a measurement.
{"formula": "Ni4PtSn", "space_group": "P6/mmm", "property": "Mössbauer parameters", "of": {"nucleus": "119Sn"}, "method": {"name": "r²SCAN", "program": "dft", "known_error": "In our tests its isomer shifts missed 27 measured ones by 0.12 mm/s on average, and its splittings were typically a quarter off, and too large for tin(II)."}, "notes": ["The parameters are for atoms at rest. Velocities are for the γ ray of 23.87 keV. The splitting has the sign of eQVzz, for the excited level's tabulated quadrupole moment Q of −132 mb (Stone, IAEA, INDC(NDS)-0833, 2021).", "The hyperfine field rests on the calculated magnetic order, leaves out its orbital and dipolar parts, and isn't given as a value. At Sb in Pd₂MnSb it was 15% too large (Phys. Rev. C 13, OSTI 7362589).", "The isomer shift is against CaSnO₃ or SnO₂, from the density at the nucleus by a straight line that is fitted to the measured shifts of 27 sites. How well it ranks similar crystals hasn't been tested.", "Spin–orbit coupling is left out, which can move the gradients at and beside Pt and Sn. In our tests it moved some heavy elements' by next to nothing, and Bi's in Bi₂Se₃ by over half.", "The gradients are those of the magnetic state, whose order, uneven filling of the orbitals or slight distortion can give a site a gradient or an asymmetry that the structure's symmetry forbids.", "The remaining notes are on the crystal's structure and ground state.", "r²SCAN can give a metal moments that are too large, or that the real one lacks, and can choose the wrong order."], "values": {"sites": {"Sn": {"isomer_shift_mm_per_s": 1.15, "quadrupole_splitting_mm_per_s": 0.83, "Vzz_1e21_V_per_m2": -10.0, "asymmetry": 0, "Vzz_axis": "along c (towards a neighbouring Pt)", "contact_hyperfine_field_T": null}}}, "structure": {"cell": {"a": 4.119, "c": 5.266}, "sites": [["Ni", "4h", "1/3", "2/3", 0.2386], ["Pt", "1a", 0, 0, 0], ["Sn", "1b", 0, 0, 0.5]], "relaxed_in": "r²SCAN", "starting_structure": "a calculated one from the Alexandria database"}, "ground_state": {"method": "r²SCAN", "program": "dft", "energy_above_hull_meV_per_atom": 131, "magnetic_order": "ferromagnetic"}, "notes_on_the_results": {"notes": ["At Sn the calculation gives a contact hyperfine field of +8.1 T, counted as positive along the crystal's net spin moment.", "By Löwdin's projections, Sn's valence shell holds 1.43 s and 3.16 p electrons, of which the p orbital along the axis of Vzz holds 1.08 electrons, and the two across it 1.04 each on average. These counts move charge from anions to cations, so they compare only between sites with like neighbours, and to about 0.03 electron. In our tests an imbalance of under 0.2 electron followed the gradient poorly. In a few test crystals an s electron was worth about +3.6 mm/s of shift, and a p electron −0.4."]}, "run_times": {"this_property": ["r²SCAN single point with electric field gradients, 2 runs (6 atoms, spin-polarised): 46 s (3,072 k-points) and 90 s (6,400 k-points) on 16 vCPUs (Intel Xeon).", "r²SCAN single point (6 atoms, 1,440 k-points, spin-polarised): 88 s on 4 vCPUs (Intel Xeon).", "Together these used 42 vCPU-minutes."]}}